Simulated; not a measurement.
{"formula": "PtTe2", "space_group": "R-3m", "property": "orbital make-up of the electronic states", "method": {"name": "r²SCAN+rVV10, with Löwdin's projections of the states", "program": "our DFT code", "known_error": "In our tests on 61 crystals, our DFT code and VASP agreed within 0.05 eV on a centre and 1 point on a share nine times in ten, but another choice of orbitals often changes a share by 10 to 60% of itself, and typically moves a centre by 0.1 eV, or by 0.3 for an early metal's d and 0.7 for a metal's p."}, "notes": ["Our DFT code projects the states on free atoms' orbitals, made orthogonal by Löwdin's method, and our own script averages over energy, so counts and shares are approximate.", "A shell's centre is the mean energy of the middle 80% of its filled states, over all its element's atoms, and its marks are the means around their 10% and 90% points. Its count includes its share of the bonds, so a formally empty shell has one too.", "Energies are from the Fermi level, and states are counted down to −12 eV, or −17 for Te 5s and Te 5p. A shell may have gaps between its marks, so its centre is a mean and needn't be a level. Weight in a distant band can pull a mark far out, and the centre too.", "Densities of states are of both spins, and are converged to about 5%, except beside narrow peaks and in dips. Those at the Fermi level are averaged over about 0.1 eV, so beside a steep edge they take in its tail.", "The rest of the states lies in shells that aren't named, such as most elements' outer s, or in no orbital, as between the atoms. Most metals' empty p shells aren't projected on, so their neighbours' counts and shares take in part of that weight.", "These states are calculated without spin–orbit coupling, which would split Pt 5d and Te 5p."], "structure": {"cell": {"a": 3.968, "c": 17.907}, "sites": [["Pt", "3a", 0, 0, 0], ["Te", "6c", 0, 0, 0.2549]], "relaxed_in": "r²SCAN+rVV10", "starting_structure": "a calculated one from the Alexandria database"}, "values": {"filled_shells": {"Pt 5d": {"electrons_per_atom": 8.8, "centre_eV": -4.34, "lower_mark_eV": -5.9, "upper_mark_eV": -2.4}, "Te 5s": {"electrons_per_atom": 1.9, "centre_eV": -11.86, "lower_mark_eV": -13.1, "upper_mark_eV": -7.0}, "Te 5p": {"electrons_per_atom": 4.1, "centre_eV": -3.57, "lower_mark_eV": -6.2, "upper_mark_eV": -1.0}}, "states_at_the_fermi_level_per_eV_per_atom": 0.24, "mean_states_per_eV_per_atom_in_ranges_from_the_fermi_level": {"−1.5 to 0 eV": 0.38, "−0.3 to 0 eV": 0.2, "0 to 0.3 eV": 0.3, "0 to 1.5 eV": 0.6}, "shares_at_the_fermi_level_percent": {"Te 5p": 71, "Pt 5d": 21, "Te 5s": 2, "the rest": 6}, "states_at_the_fermi_level_per_eV_per_atom_of_its_element": {"Pt 5d": 0.15, "Te 5s": 0.007, "Te 5p": 0.26}}, "ground_state": {"method": "r²SCAN+rVV10", "program": "our DFT code", "energy_above_hull_meV_per_atom": 26, "magnetic_order": "none"}, "notes_on_the_results": {"notes": ["Within 1.5 eV of the Fermi level the density of states, per eV and atom and averaged over about 0.1 eV, is highest (0.94) at +1.35 eV. Within 1.5 eV of the Fermi level it is lowest (0.18) at −0.25 eV.", "The remaining notes are on the crystal's structure and ground state.", "The crystal's relaxation began in space group C2/m with 3 atoms in the primitive cell, and ended within 0.03 Å of the higher symmetry of space group R-3m.", "The crystal lies 26 meV per atom above another structure of this formula, a measured one (COD 1537197) in space group P-3m1."]}, "run_times": {"this_property": ["Our DFT code, r²SCAN+rVV10 single point with density of states (3 atoms, 726 k-points, 3,971-point k-mesh for the density of states): 17 s on 16 vCPUs (AMD EPYC)."]}}